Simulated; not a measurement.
{"formula": "Ba2Cu(AsO4)2", "space_group": "C2/m", "property": "Bader charges", "method": {"name": "r²SCAN+U (U = 3 eV on Cu), with Bader's analysis of the density", "program": "our DFT code", "known_error": "In our tests on over 100 crystals, our DFT code's and VASP's mean charges of an element differed by 0.01 e in the median, and by about 0.3 e at most, in perchlorates, where our DFT code's match a calculation with all the electrons."}, "notes": ["A Bader charge is not an oxidation state: in a salt it's usually smaller, and in an alloy it also counts how the atoms share the space.", "Our own script averages the atoms' charges, and gives any maximum of the density on a bond between two like atoms of a non-metal or metalloid to those atoms.", "The remaining notes are on the crystal's structure and ground state.", "In our tests on ten oxides and oxychlorides of divalent Cu, the gap in r²SCAN with a U missed measured ones by 0.4 eV on average, and was from 1.0 too narrow to 0.4 too wide.", "r²SCAN+U can choose the wrong magnetic order, or give one to a crystal that really has none."], "values": {"mean_charges_e": {"Ba": 1.68, "Cu": 1.24, "As": 2.77, "O": -1.27}, "mean_basin_volumes_Å3": {"Ba": 25.1, "Cu": 13.7, "As": 7.9, "O": 16.7}}, "structure": {"cell": {"a": 12.419, "b": 5.327, "c": 7.09, "beta": 106.95}, "sites": [["Ba", "4i", 0.3266, 0, 0.283], ["Cu", "2a", 0, 0, 0], ["As", "4i", 0.3665, 0, 0.7977], ["O", "4i", 0.2336, 0, 0.6466], ["O", "4i", 0.4567, 0, 0.6644], ["O", "8j", 0.1216, 0.2447, 0.0509]], "relaxed_in": "r²SCAN+U (U = 3 eV on Cu)", "starting_structure": "a calculated one, made by putting other elements into a structure from the Materials Project or the Crystallography Open Database and relaxing it with the learned potential PET-OMat"}, "ground_state": {"method": "r²SCAN+U", "program": "our DFT code", "energy_above_hull_meV_per_atom": 3, "magnetic_order": "antiferromagnetic"}, "notes_on_the_results": {"notes": ["The basins leave out 5% of the cell, where the density is under 0.001 electrons per bohr³."]}, "run_times": {"this_property": ["Our DFT code, r²SCAN+U single point with Bader charges (26 atoms, 96 k-points, spin-polarised): 55 s on 16 vCPUs (AMD EPYC)."]}}